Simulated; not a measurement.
{"formula": "MoIr", "space_group": "Pmma", "property": "electric field gradients and quadrupole couplings", "method": {"name": "r²SCAN", "program": "dft", "known_error": "These runs use's own PAW data, which differ from the ground state's."}, "notes": ["The gradients are for atoms at rest. Vzz is the tensor's principal value of largest size. A coupling is the size of eQVzz/h, for the isotope's tabulated quadrupole moment Q (Stone, IAEA, INDC(NDS)-0833, 2021).", "Spin–orbit coupling is left out, which can move the gradients at and beside Ir. In our tests it moved some heavy elements' by next to nothing, and Bi's in Bi₂Se₃ by over half."], "caution": "Some of these results are doubtful; see the notes after them.", "values": {"sites": {"Mo": {"Vzz_1e21_V_per_m2": -5.2, "asymmetry": 0.29, "isotope": "95Mo", "quadrupole_coupling_size_MHz": 2.77, "highest_NQR_line_MHz": 0.817}, "Ir": {"Vzz_1e21_V_per_m2": -5.76, "asymmetry": 0.25, "Vzz_axis": "along a", "isotope": "191Ir", "quadrupole_coupling_size_MHz": 114, "highest_NQR_line_MHz": 57.4}}}, "structure": {"cell": {"a": 4.43, "b": 2.76, "c": 4.819}, "sites": [["Mo", "2e", 0.25, 0, 0.1707], ["Ir", "2f", 0.25, 0.5, 0.6756]], "relaxed_in": "r²SCAN", "starting_structure": "a measured one from the Crystallography Open Database"}, "ground_state": {"method": "r²SCAN", "program": "dft", "energy_above_hull_meV_per_atom": 0, "magnetic_order": "none"}, "notes_on_the_results": {"notes": ["By Löwdin's projections in the DFT code, Ir's d orbitals hold 7.85 electrons, and dxy + dx²−y² − (dxz + dyz)/2 − dz² is +0.01, with z along the axis of Vzz. These counts move charge from anions to cations, so they compare only between sites with like neighbours, and to about 0.03 electron. A positive imbalance makes Vzz more positive, but uneven p orbitals, which aren't counted, often outweigh it.", "The gradient at Ir is less sure than the known error says.", "At Mo, a coarser mesh of k-points may change the gradient by up to a quarter, or by 0.04 × 10²¹ V/m² where it is small."]}, "run_times": {"this_property": ["r²SCAN single point with electric field gradients (4 atoms, 16,704 k-points): 2.4 min on 4 vCPUs (Intel Xeon).", "r²SCAN single point with electric field gradients on a coarser k-mesh as a check (4 atoms, 6,552 k-points): 63 s on 4 vCPUs (Intel Xeon).", "r²SCAN single point (4 atoms, 3,520 k-points): 31 s on 4 vCPUs (Intel Xeon).", "Together these used 16 vCPU-minutes."]}}